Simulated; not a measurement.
{"formula": "Ga1.25Y0.75Se3", "space_group": "Cc", "property": "random alloy", "of": {"alloy": "(Ga1-xYx)2Se3", "x": 0.375}, "method": {"name": "r²SCAN on a special quasirandom cell of 80 atoms, at 0 K and without the entropy of mixing; the gap is HSE06's without spin–orbit coupling, self-consistent on one k-point, plus what a dense mesh adds in the end members, and with degenerate band edges averaged", "program": "The DFT code, and icet 4.0 for the arrangement", "known_error": "In our tests on 150 semiconductors to which it gave 1 to 4 eV, HSE06 missed the measured gap by 0.3 eV on average, and was up to about 1 eV too narrow in ionic ones."}, "notes": ["The distances are means over each shared site's 3 or 4 nearest atoms in the structure that is given, and leave out any bond that the cell has formed since.", "Y is spread evenly over 2 kinds of site, though real atoms may prefer one.", "The formation energy is relative to hcp Y (ferromagnetic in r²SCAN, unlike the real metal; the moments lower that metal by about 40 meV per Y atom), α-Ga and trigonal Se.", "Coordinates of k are in the reciprocal axes of the conventional cell."], "caution": "Some of these results are doubtful; see the notes after them.", "structure": {"cell": {"a": 6.906, "b": 12.199, "c": 6.715, "beta": 105.18}, "sites": [[{"Ga": 0.625, "Y": 0.375}, "4a", -0.0726, 0.0475, -0.0092], [{"Ga": 0.625, "Y": 0.375}, "4a", 0, 0.2627, 0.5], ["Se", "4a", 0.1146, 0.4088, 0.3342], ["Se", "4a", 0.127, 0.2477, 0.8627], ["Se", "4a", 0.1183, 0.0817, 0.3548]], "relaxed_in": "r²SCAN", "starting_structure": "one between the relaxed Ga2Se3 and Y2Se3, both begun in the structure of Ga2Se3, which is a measured one from the Crystallography Open Database"}, "values": {"band_gap_eV": 1.94, "band_gap_with_spin_orbit_eV": 1.93, "gap_type": null, "bowing_at_this_x_eV": null, "end_members_gaps_in_this_structure_eV": {"Ga2Se3": 2.11, "Y2Se3": 3.09}, "mixing_energy_meV_per_atom": -28.6, "interaction_parameter_eV_per_shared_site": -0.305, "formation_energy_eV_per_atom": -1.134, "density_g_per_cm3": 4.76, "volume_Å3_per_atom": 27.29, "volume_above_vegards_law_percent": -8.7, "mean_lengths_of_the_given_structures_bonds_Å": {"Ga–Se": 2.43, "Y–Se": 2.89}}, "ground_state": {"method": "r²SCAN", "program": "dft", "energy_above_hull_meV_per_atom": 130}, "notes_on_the_results": {"notes": ["The cell didn't keep the structure that is given, since its atoms moved up to 2.6 Å from their sites, so its values are those of a distorted form.", "The valence top has only 14% of its weight at zone-boundary point k = (0, 1, 0) and the conduction bottom has only 35% of its weight at Γ, unlike an end member's, so the gap counts as neither direct nor indirect. It may be narrower in a larger cell.", "The bowing has no value, since a band edge is unlike the end members'. Taken as they stand, the gaps would give 3.41 eV.", "That figure is of the gap from zone-boundary point k = (0, 1, 0) to Γ, which is 2.26 eV in Ga2Se3 and 3.54 in Y2Se3.", "Among measured and predicted phases the hull is of Ga2Se3 (Cc) and Y2Se3 (Fddd), and lies 159 meV per atom below the end members in this structure, from which the mixing energy is taken.", "An angle of its cell lies 4° from the line between the end members', so it has sheared, and its values may differ from other compositions' for that reason.", "The structure is the supercell's average, in Ga2Se3's symmetry, and the atoms lie up to 2.64 Å from its sites. A learned potential took the relaxation's first steps, and DFT finished it."]}, "run_times": {"this_property": ["r²SCAN single point, 2 runs (10 atoms): 22 s (36 k-points, spin-polarised) and 80 s (180 k-points) on 4 vCPUs.", "r²SCAN relaxation (10 atoms, 36 k-points, 5 steps): 20 s on 4 vCPUs (Intel Xeon 6975P-C).", "r²SCAN single point with band energies, 2 runs (10 atoms, 36 k-points): 6 s (bands at 5 k-points) and 14 s (bands at 68 k-points) on 4 vCPUs (AMD EPYC).", "The learned potential PET-MAD, first guess at the structure, which DFT may not use (10 atoms): 12 s on 4 vCPUs (AMD EPYC).", "r²SCAN single point, 4 runs (10 atoms): from 21 s (64 k-points) to 28 s (3×3×3 k-mesh, spin-polarised) on 4 vCPUs (AMD EPYC), summing to 96 s.", "r²SCAN relaxation, 3 runs (10 atoms): from 14 s (3×3×3 k-mesh, 2 steps) to 30 s (3×3×3 k-mesh, 8 steps) on 4 vCPUs (AMD EPYC), summing to 62 s.", "r²SCAN relaxation, 2 runs: 11 s (10 atoms, 96 k-points, 2 steps) and 2.6 min (80 atoms, 2×2×2 k-mesh, 7 steps) on 16 vCPUs (AMD EPYC).", "r²SCAN single point with band energies, 2 runs: 13 s (10 atoms, 3×3×3 k-mesh, bands at 82 k-points) and 65 s (80 atoms, 1 k-point, bands at 7 k-points) on 16 vCPUs (AMD EPYC).", "r²SCAN single point with band energies, 4 runs (10 atoms): from 9 s (8 k-points, bands at 6 k-points) to 24 s (3×3×3 k-mesh, bands at 26 k-points) on 4 vCPUs (AMD EPYC), summing to 65 s.", "The learned potential PET-MAD, relaxations of the shaken end members, with the choice of their supercell (80 atoms): 56 s on 4 vCPUs (AMD EPYC).", "HSE06 single point with band energies, 4 runs (10 atoms, bands at 6 k-points): from 25 s (36 k-points) to 38 s (8 k-points) on 16 vCPUs (AMD EPYC), summing to 2.1 min.", "icet and the learned potential PET-MAD, search for a special quasirandom structure, and its relaxation to start DFT from (80 atoms): 2.9 min on 4 vCPUs (AMD EPYC).", "r²SCAN+SOC single point with band energies, 2 runs (10 atoms, 8 k-points, bands at 6 k-points): 30 to 38 s each on 4 vCPUs (AMD EPYC).", "HSE06 single point with unfolded bands (80 atoms, 1 k-point, bands at 5 k-points): 44 min on 32 vCPUs (AMD EPYC).", "Together these used 26 vCPU-hours.", "Its runs, timed or not, include those on its pure end members."]}}